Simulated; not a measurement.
{"formula": "Ba2AuZnGe2", "space_group": "P-6m2", "property": "Bader charges", "method": {"name": "r²SCAN, with Bader's analysis of the density", "program": "our DFT code", "known_error": "In our tests on over 100 crystals, our DFT code's and VASP's mean charges of an element differed by 0.01 e in the median, and by about 0.3 e at most, in perchlorates, where our DFT code's match a calculation with all the electrons."}, "notes": ["Sites are numbered by element in the order of the structure's list, and are given only where an element's atoms differ by 0.05 e or more.", "A Bader charge is not an oxidation state: in a salt it's usually smaller, and in an alloy it also counts how the atoms share the space.", "Our own script averages the atoms' charges, and gives any maximum of the density on a bond between two like atoms of a non-metal or metalloid to those atoms.", "Electrons between the atoms, as in an electride, count as an atom's unless the density has a maximum there.", "The values leave out spin–orbit coupling."], "structure": {"cell": {"a": 4.444, "c": 9.844}, "sites": [["Ba", "2g", 0, 0, 0.2444], ["Au", "1c", "1/3", "2/3", 0], ["Zn", "1f", "2/3", "1/3", 0.5], ["Ge", "1d", "1/3", "2/3", 0.5], ["Ge", "1e", "2/3", "1/3", 0]], "relaxed_in": "r²SCAN", "starting_structure": "a calculated one from the Open Quantum Materials Database"}, "values": {"mean_charges_e": {"Ba": 1.3, "Au": -0.93, "Zn": -0.1, "Ge": -0.79}, "charges_of_unlike_sites_e": {"Ge1": -1.12, "Ge2": -0.45}, "mean_basin_volumes_Å3": {"Ba": 28.4, "Au": 29.5, "Zn": 22.4, "Ge": 29.9}}, "ground_state": {"method": "r²SCAN", "program": "our DFT code", "energy_above_hull_meV_per_atom": 13, "magnetic_order": "none"}, "run_times": {"this_property": ["Our DFT code, r²SCAN single point with Bader charges (6 atoms, 605 k-points): 19 s on 4 vCPUs (AMD EPYC)."]}}